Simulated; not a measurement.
{"formula": "CoPtSb6", "space_group": "C2/m", "property": "electric field gradients and quadrupole couplings", "method": {"name": "r²SCAN+rVV10", "program": "dft", "known_error": "These runs use the DFT code's usual PAW data, as the ground state did."}, "notes": ["The gradients are for atoms at rest. Vzz is the tensor's principal value of largest size. A coupling is the size of eQVzz/h, for the isotope's tabulated quadrupole moment Q (Stone, IAEA, INDC(NDS)-0833, 2021). A site's number counts its element's sites in the structure's order.", "Spin–orbit coupling is left out, which can move the gradients at and beside Pt and Sb. In our tests it moved some heavy elements' by next to nothing, and Bi's in Bi₂Se₃ by over half.", "We haven't compared a gradient at Pt with measurement, so the known error doesn't cover it.", "The gradients are those of the magnetic state, whose order, uneven filling of the orbitals or slight distortion can give a site a gradient or an asymmetry that the structure's symmetry forbids. Where it makes a site's atoms differ, the largest is given. An NQR line leaves out the hyperfine field of that order, which would split it.", "The remaining notes are on the crystal's structure and ground state.", "r²SCAN puts the magnetic metals Cr, Fe and Co too low in energy beside many of their compounds, so one that has been made can seem unstable, most of all where that element is among its competing phases.", "r²SCAN+rVV10 can give a metal moments that are too large, or that the real one lacks, and can choose the wrong order."], "values": {"sites": {"Co": {"Vzz_1e21_V_per_m2": -1.56, "asymmetry": 0.51, "isotope": "59Co", "quadrupole_coupling_size_MHz": 15.8, "highest_NQR_line_MHz": 3.3}, "Pt": {"Vzz_1e21_V_per_m2": -3.57, "asymmetry": 0.53, "Vzz_axis": "at 51° to its shortest bond (to Sb)"}, "Sb1": {"Vzz_1e21_V_per_m2": 7.4, "asymmetry": 0.74, "isotope": "121Sb", "quadrupole_coupling_size_MHz": 97.1, "highest_NQR_line_MHz": 26.8}, "Sb2": {"Vzz_1e21_V_per_m2": -20.8, "asymmetry": 0.52, "isotope": "121Sb", "quadrupole_coupling_size_MHz": 274, "highest_NQR_line_MHz": 78.4}, "Sb3": {"Vzz_1e21_V_per_m2": -14.5, "asymmetry": 0.59, "isotope": "121Sb", "quadrupole_coupling_size_MHz": 190, "highest_NQR_line_MHz": 53.8}, "Sb4": {"Vzz_1e21_V_per_m2": -14.9, "asymmetry": 0.55, "isotope": "121Sb", "quadrupole_coupling_size_MHz": 196, "highest_NQR_line_MHz": 55.7}}}, "structure": {"cell": {"a": 13.071, "b": 9.245, "c": 9.251, "beta": 134.93}, "sites": [["Co", "4e", 0.25, 0.25, 0], ["Pt", "4f", 0.25, 0.25, 0.5], ["Sb", "4i", 0.1501, 0, 0.3022], ["Sb", "4i", 0.1603, 0, 0.9899], ["Sb", "8j", 0.0091, 0.3385, 0.6644], ["Sb", "8j", 0.1612, 0.3444, 0.1522]], "relaxed_in": "r²SCAN+rVV10", "starting_structure": "a calculated one from the Alexandria database"}, "ground_state": {"method": "r²SCAN+rVV10", "program": "dft", "energy_above_hull_meV_per_atom": 51, "magnetic_order": "ferromagnetic"}, "notes_on_the_results": {"notes": ["By Löwdin's projections in the DFT code, Pt's d orbitals hold 8.97 electrons, and dxy + dx²−y² − (dxz + dyz)/2 − dz² is −0.06, with z along the axis of Vzz. These counts move charge from anions to cations, so they compare only between sites with like neighbours, and to about 0.03 electron. A positive imbalance makes Vzz more positive, but uneven p orbitals, which aren't counted, often outweigh it.", "The gradient at Pt is what is left of large parts that cancel.", "At Co, Sb1, Sb2, Sb3 and Sb4, a coarser mesh of k-points may change the gradient by up to a quarter, or by 0.04 × 10²¹ V/m² where it is small."]}, "run_times": {"this_property": ["r²SCAN+rVV10 single point with electric field gradients (16 atoms, 500 k-points, spin-polarised): 5.8 min on 16 vCPUs (Intel Xeon).", "r²SCAN+rVV10 single point with electric field gradients on a coarser k-mesh as a check (16 atoms, 6×6×6 k-mesh, spin-polarised): 2.6 min on 16 vCPUs (Intel Xeon).", "r²SCAN+rVV10 single point (16 atoms, 6×6×6 k-mesh, spin-polarised): 3.2 min on 16 vCPUs (Intel Xeon).", "Together these used 3.1 vCPU-hours."]}}